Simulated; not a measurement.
{"formula": "Y3Ru4Al12", "space_group": "P6_3/mmc", "property": "orbital make-up of the electronic states", "method": {"name": "r²SCAN, with Löwdin's projections of the states", "program": "our DFT code", "known_error": "In our tests on 61 crystals, our DFT code and VASP agreed within 0.05 eV on a centre and 1 point on a share nine times in ten, but another choice of orbitals often changes a share by 10 to 60% of itself, and typically moves a centre by 0.1 eV, or by 0.3 for an early metal's d and 0.7 for a metal's p."}, "notes": ["Our DFT code projects the states on free atoms' orbitals, made orthogonal by Löwdin's method, and our own script averages over energy, so counts and shares are approximate.", "A shell's centre is the mean energy of the middle 80% of its filled states, over all its element's atoms, and its marks are the means around their 10% and 90% points. Its count includes its share of the bonds, so a formally empty shell has one too.", "Energies are from the Fermi level, and states are counted down to −12 eV, or −17 for Y 4d and Al 3p. A shell may have gaps between its marks, so its centre is a mean and needn't be a level. Weight in a distant band can pull a mark far out, and the centre too.", "Densities of states are of both spins, and are converged to about 5%, except beside narrow peaks and in dips. Those at the Fermi level are averaged over about 0.1 eV, so beside a steep edge they take in its tail.", "The rest of the states lies in shells that aren't named, such as most elements' outer s, or in no orbital, as between the atoms. Most metals' empty p shells aren't projected on, so their neighbours' counts and shares take in part of that weight.", "The d shell of Y is wide enough to take in part of the neighbours' states, so its weight in the filled states and at the Fermi level can be too high."], "caution": "The crystal's structure or ground state is in some doubt; see the notes after the results.", "values": {"filled_shells": {"Y 4d": {"electrons_per_atom": 2.2, "centre_eV": -2.24, "lower_mark_eV": -5.7, "upper_mark_eV": -0.3}, "Ru 4d": {"electrons_per_atom": 7.7, "centre_eV": -2.32, "lower_mark_eV": -4.5, "upper_mark_eV": -0.8}, "Al 3p": {"electrons_per_atom": 2.1, "centre_eV": -3.42, "lower_mark_eV": -7.3, "upper_mark_eV": -0.7}}, "states_at_the_fermi_level_per_eV_per_atom": 0.39, "mean_states_per_eV_per_atom_in_ranges_from_the_fermi_level": {"−1.5 to 0 eV": 0.6, "−0.3 to 0 eV": 0.5, "0 to 0.3 eV": 0.35, "0 to 1.5 eV": 0.28}, "shares_at_the_fermi_level_percent": {"Al 3p": 37, "Ru 4d": 30, "Y 4d": 24, "the rest": 9}, "states_at_the_fermi_level_per_eV_per_atom_of_its_element": {"Y 4d": 0.6, "Ru 4d": 0.55, "Al 3p": 0.23}}, "structure": {"cell": {"a": 8.773, "c": 9.513}, "sites": [["Y", "6h", 0.1933, 0.3866, 0.25], ["Ru", "2a", 0, 0, 0], ["Ru", "6g", 0.5, 0, 0], ["Al", "2b", 0, 0, 0.25], ["Al", "4f", "1/3", "2/3", 0.0082], ["Al", "6h", 0.5611, 0.1222, 0.25], ["Al", "12k", 0.1624, 0.3248, 0.5766]], "relaxed_in": "r²SCAN", "starting_structure": "a calculated one from the Materials Cloud three-dimensional crystals database, as copied in the data set Massive Atomic Diversity"}, "ground_state": {"method": "r²SCAN", "program": "our DFT code", "energy_above_hull_meV_per_atom": 0, "magnetic_order": "ferromagnetic"}, "notes_on_the_results": {"notes": ["Within 1.5 eV of the Fermi level the density of states, per eV and atom and averaged over about 0.1 eV, is highest (0.84) at the lower end of that range. Within 1.5 eV of the Fermi level it is lowest (0.10) at +0.95 eV.", "The remaining notes are on the crystal's structure and ground state.", "DFT often gives a metal weak moments that the real one lacks, so this one's may not be real."]}, "run_times": {"this_property": ["Our DFT code, r²SCAN single point with density of states (38 atoms, 100 k-points, 567-point k-mesh for the density of states, spin-polarised): 83 s on 16 vCPUs (AMD EPYC)."]}}